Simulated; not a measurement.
{"formula": "Ba2Pt4Bi3Sb", "space_group": "P-4m2", "property": "band gap", "method": {"name": "HSE06, without phonons or spin–orbit coupling", "program": "dft", "known_error": "In our tests HSE06 closed several narrow gaps, of up to 0.3 eV, and an optical one of 0.75 eV. A zero can also be false where the real crystal has a lower symmetry."}, "structure": {"cell": {"a": 4.902, "c": 10.646}, "sites": [["Ba", "2g", 0, 0.5, 0.2435], ["Pt", "1a", 0, 0, 0], ["Pt", "1b", 0.5, 0.5, 0], ["Pt", "2g", 0, 0.5, 0.6159], ["Bi", "1c", 0.5, 0.5, 0.5], ["Bi", "2g", 0, 0.5, 0.8762], ["Sb", "1d", 0, 0, 0.5]], "relaxed_in": "r²SCAN+rVV10", "starting_structure": "a calculated one from the Alexandria database"}, "values": {"band_gap_eV": 0.0, "band_gap_with_spin_orbit_eV": null}, "ground_state": {"method": "r²SCAN+rVV10", "program": "dft", "energy_above_hull_meV_per_atom": 34, "band_gap_eV": 0.0, "band_gap_with_spin_orbit_eV": 0.0, "magnetic_order": "none"}, "notes_on_the_results": {"notes": ["HSE06 with spin–orbit coupling wasn't run, since so plain a metal would have no gap with it either."]}, "run_times": {"this_property": ["HSE06 single point with band energies (10 atoms, 64 k-points, bands at 6 k-points): 45 s on 16 vCPUs (AMD EPYC)."]}}